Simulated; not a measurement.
{"formula": "Na4CrRh3S8", "space_group": "R-3m", "property": "electric field gradients and quadrupole couplings", "method": {"name": "r²SCAN", "program": "dft", "known_error": "In our tests on 74 crystals, none a known magnet or with a U, 83 quadrupole couplings lay typically 10% from the measured ones, but small ones can be far off, and in four salts with nearly degenerate d orbitals Fe's Mössbauer splittings were mostly 1.6 to 3 times too large."}, "notes": ["The gradients are for atoms at rest. Vzz is the tensor's principal value of largest size. A coupling is the size of eQVzz/h, for the isotope's tabulated quadrupole moment Q (Stone, IAEA, INDC(NDS)-0833, 2021). A site's number counts its element's sites in the structure's order.", "The gradients are those of the magnetic state, whose order, uneven filling of the orbitals or slight distortion can give a site a gradient or an asymmetry that the structure's symmetry forbids. Where it makes a site's atoms differ, the largest is given. An NQR line leaves out the hyperfine field of that order, which would split it.", "The remaining notes are on the crystal's structure and ground state.", "r²SCAN can choose the wrong magnetic order, or give one to a crystal that really has none."], "caution": "The crystal's structure or ground state is in some doubt; see the notes after the results.", "structure": {"cell": {"a": 7.182, "c": 19.017}, "sites": [["Na", "3a", 0, 0, 0], ["Na", "9e", 0.5, 0, 0], ["Cr", "3b", 0, 0, 0.5], ["Rh", "9d", 0.5, 0, 0.5], ["S", "6c", 0, 0, 0.2296], ["S", "18h", 0.1655, 0.8345, 0.1013]], "relaxed_in": "r²SCAN", "starting_structure": "a calculated one from the Alexandria database"}, "values": {"sites": {"Na1": {"Vzz_1e21_V_per_m2": -0.4, "asymmetry": 0.01, "Vzz_axis": "along c", "isotope": "23Na", "quadrupole_coupling_size_MHz": 0.994, "highest_NQR_line_MHz": 0.497}, "Na2": {"Vzz_1e21_V_per_m2": -0.28, "asymmetry": 0.5, "Vzz_axis": "at 43° to its shortest bond (to S)", "isotope": "23Na", "quadrupole_coupling_size_MHz": 0.7, "highest_NQR_line_MHz": 0.364}, "Cr": {"Vzz_1e21_V_per_m2": 1.7, "asymmetry": 0.0, "isotope": "53Cr", "quadrupole_coupling_size_MHz": 6.17, "highest_NQR_line_MHz": 3.08}, "Rh": {"Vzz_1e21_V_per_m2": 2.28, "asymmetry": 0.79}, "S1": {"Vzz_1e21_V_per_m2": -3.54, "asymmetry": 0.01, "isotope": "33S", "quadrupole_coupling_size_MHz": 5.93, "highest_NQR_line_MHz": 2.97}, "S2": {"Vzz_1e21_V_per_m2": -5.83, "asymmetry": 0.42, "isotope": "33S", "quadrupole_coupling_size_MHz": 9.78, "highest_NQR_line_MHz": 5.03}}}, "ground_state": {"method": "r²SCAN", "program": "dft", "energy_above_hull_meV_per_atom": 15, "magnetic_order": "antiferromagnetic"}, "notes_on_the_results": {"notes": ["The remaining notes are on the crystal's structure and ground state.", "A non-collinear magnetic order, of which none was calculated, is likely to be lower.", "Without a U, the gap in r²SCAN of a compound with moments on an open d shell can be several times too narrow."]}, "run_times": {"this_property": ["r²SCAN single point with electric field gradients (32 atoms, 100 k-points, spin-polarised): 37 s on 16 vCPUs (Intel Xeon)."]}}